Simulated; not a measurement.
{"formula": "C14H14Sn", "space_group": "P-1", "property": "Bader charges", "method": {"name": "r²SCAN+rVV10, with Bader's analysis of the density", "program": "our DFT code", "known_error": "In our tests on over 100 crystals, our DFT code's and VASP's mean charges of an element differed by 0.01 e in the median, and by about 0.3 e at most, in perchlorates, where our DFT code's match a calculation with all the electrons."}, "notes": ["Sites are numbered by element in the order of the structure's list, and are given only where an element's atoms differ by 0.05 e or more.", "A Bader charge is not an oxidation state: in a salt it's usually smaller, and in an alloy it also counts how the atoms share the space.", "Our own script averages the atoms' charges, and gives any maximum of the density on a bond between two like atoms of a non-metal or metalloid to those atoms.", "The values leave out spin–orbit coupling.", "The remaining notes are on the crystal's structure and ground state.", "In a crystal of molecules, the gap in r²SCAN+rVV10 was typically 35 to 45% narrower than by G₀W₀ in our tests."], "structure": {"cell": {"a": 7.296, "b": 7.887, "c": 10.47, "alpha": 107.7, "beta": 109.09, "gamma": 90.03}, "sites": [["Sn", "2i", 0.1612, 0.1985, 0.0463], ["C", "2i", 0.0084, 0.315, 0.6344], ["C", "2i", 0.0444, 0.8834, 0.7512], ["C", "2i", 0.0654, 0.8249, 0.6151], ["C", "2i", 0.0796, 0.2833, 0.5102], ["C", "2i", 0.1098, 0.707, 0.0518], ["C", "2i", 0.1329, 0.1814, 0.2411], ["C", "2i", 0.2015, 0.0025, 0.8643], ["C", "2i", 0.1994, 0.7898, 0.4311], ["C", "2i", 0.2314, 0.8721, 0.5878], ["C", "2i", 0.2524, 0.3378, 0.5015], ["C", "2i", 0.2743, 0.2877, 0.366], ["C", "2i", 0.3657, 0.0451, 0.8357], ["C", "2i", 0.3847, 0.9807, 0.6994], ["C", "2i", 0.4139, 0.3906, 0.1216], ["H", "2i", -0.0048, 0.5418, 0.3158], ["H", "2i", 0.1059, 0.2659, 0.7165], ["H", "2i", 0.0889, 0.6266, 0.115], ["H", "2i", 0.166, 0.6274, 0.9705], ["H", "2i", 0.2153, 0.8228, 0.1218], ["H", "2i", 0.2091, 0.8933, 0.3831], ["H", "2i", 0.3108, 0.7015, 0.4138], ["H", "2i", 0.3693, 0.4202, 0.595], ["H", "2i", 0.3974, 0.5137, 0.1979], ["H", "2i", 0.4098, 0.3371, 0.3609], ["H", "2i", 0.4281, 0.4223, 0.0309], ["H", "2i", 0.4857, 0.1365, 0.9207], ["H", "2i", 0.455, 0.6656, 0.8291], ["H", "2i", 0.516, 0.0217, 0.6844]], "relaxed_in": "r²SCAN+rVV10", "starting_structure": "a measured one from the Crystallography Open Database"}, "values": {"mean_charges_e": {"Sn": 1.57, "C": -0.14, "H": 0.03}, "charges_of_unlike_sites_e": {"C1": 0.0, "C2": -0.01, "C3": -0.04, "C4": -0.03, "C5": -0.44, "C6": -0.39, "C7": -0.39, "C8": 0.01, "C9": -0.04, "C10": -0.03, "C11": -0.06, "C12": -0.07, "C13": -0.04, "C14": -0.46}, "mean_basin_volumes_Å3": {"Sn": 17.9, "C": 11.0, "H": 6.8}}, "ground_state": {"method": "r²SCAN+rVV10", "program": "our DFT code", "energy_above_hull_meV_per_atom": 177, "magnetic_order": "none"}, "notes_on_the_results": {"notes": ["The remaining notes are on the crystal's structure and ground state.", "Its volume ends 6% smaller than in the measured structure from which it began. The calculation leaves out thermal and zero-point expansion."]}, "run_times": {"this_property": ["Our DFT code, r²SCAN+rVV10 single point with Bader charges (58 atoms, 84 k-points): 24 s on 16 vCPUs (AMD EPYC)."]}}